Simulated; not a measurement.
{"film": "amorphous In–Ga–Zn oxide (In:Ga:Zn = 2:1:2)", "defect": "an oxygen vacancy", "method": "Plane-wave PAW DFT in VASP 6.6.1, with the potentials In_d, Ga_d_GW, Zn, O and H, at 450 eV, in a periodic amorphous cell of about 72 metal atoms, made self-consistent at the one k-point (¼, ¼, ¼). Each run begins with a rough one in PBEsol, which in a charged cell gives a BRMIX warning, as it starts from neutral atoms. Every run is a single point at a structure that r²SCAN relaxed in our DFT code, in a cell that a learned potential had quenched. A defect's structure is a minimum from a search about one site. It needn't be the lowest there, nor its charge the stable one. The cell has one defect for about 100 O, and a uniform background cancels any charge. Its O are matched to the perfect film's by the least movement, which also names any vacant site, and a distance from the defect is from the nearest of that site and its H. The O K edge is the absorption of X-rays by one O's 1s electron, in the dipole approximation, as the mean of three polarisations. The cell is made self-consistent, without spin, with a whole 1s electron or half of one taken from that O and from the cell, in the meta-GGA r²SCAN or LAK. With that density held, the empty levels are found at four special k-points. A line's energy is its level, plus the cost in total energy of the whole hole in the same functional, plus one constant for each method, which puts crystalline ZnO's highest peak at 537.6 eV, the median of seven published spectra, which span 1.1 eV. Lines are Gaussians, 1 eV wide at half height, and there are no vibrations or excitations of a second electron. Everything is for 528 to 548 eV. The edge is where the cross-section first reaches 0.25 Mb, the mean energy is weighted by it, and a peak is a maximum that stands out by 3% of the highest. An initial-state shift is the depth of r²SCAN's 1s level with no hole, less the mean in the perfect cell. For that, the levels of the half of the atoms that lie furthest from the defect are aligned with the perfect cell's. The O is the hydroxyl's, or at a vacancy the one within 4 Å whose level the vacancy changes most, up or down. It's compared with the O at the same site of the perfect film. A film's spectrum would be the mean over all its O. The initial-state shifts aren't corrected for the charged defect's periodic images or background. In, Ga and Zn count as bonded to O within 2.65, 2.35 and 2.5 Å, and to H within 2.45, 2.2 and 2.25, and H to O within 1.3.", "film's_making": "The film is modelled by 7 cubic, periodic and stoichiometric cells of 161 atoms, with no surface and no hydrogen of their own. A learned potential cooled each from a melt, at 10 K/ps from 1,900 to 700 K, at no pressure. 1 more of this film's cells was dropped for beginning to crystallise. r²SCAN relaxed the cells to zero pressure, though a cube keeps a shear stress of about 1 GPa, and aged them: it put a vacancy (neutral, and +2) or a proton at each O, or a hydride beside each metal atom, relaxed, undid that and relaxed again, and kept any form that was over 0.04 eV lower with no O–O or metal–metal bond. A wider search can still find lower ones. A sputtered or ALD film isn't made so, and its structure may differ.", "known_errors": "At three sites in r²SCAN with a whole hole, a 3×3×3 mesh in place of the four k-points changed the cross-section by 1% on average, and moved the edge and peaks by at most 0.1 eV, though a faint peak can come or go. No larger cell was tried, and no second code has repeated a spectrum.", "lab_check": "Six measured peaks of crystalline β-Ga₂O₃, In₂O₃ and Mg(OH)₂ were compared with our nearest ones. On the scale that we had fixed beforehand, from the highest peaks of ZnO and MgO, r²SCAN's with a whole hole were 1.0 eV off on average, or 30% of the peaks' spacing, which misses our bar of 15%. That matched different peaks of MgO, so after seeing the spectra we set the scale here on ZnO alone. On it the miss is 0.5 eV (15%) with a whole hole in either functional, which is no fresh test. Half a hole does as well on the oxides, but gives no separate first peak in the hydroxide. The heights weren't checked, and we found no measured spectrum of a film like these or of a defect.", "series": "O K edges: oxygen vacancies in amorphous In–Ga–Zn oxide (In:Ga:Zn = 2:1:2)", "cell": {"name": "cell 1, site 93", "atoms_with_no_defect": "In28 Ga14 Zn28 O91", "side_Å": 12.74, "film's_density_g/cm³": 6.03}, "charge": "+2", "metals_about_the_vacant_site_in_the_perfect_film": "InGaZn", "atoms_within_4_Å_of_the_defect_or_described_below,_by_their_numbers_in_this_cell,_xyz_in_Å": "the vacant site: 0.00 0.00 0.00; Zn 44: -2.08 -0.26 -0.85; O 140: -1.35 1.36 -1.62; O 157: -2.19 -1.29 0.82; Ga 40: 1.64 -2.13 -0.22; O 98: 2.67 -0.81 0.48; O 96: 0.56 2.87 0.58; O 74: 1.48 -1.62 -2.02; O 138: 0.69 -0.06 2.91; In 22: -0.86 1.20 2.62; In 6: 0.42 2.69 -1.55; O 112: 0.28 -3.15 0.43; O 72: -1.67 -1.71 -2.21; O 130: -2.38 1.90 1.37; Ga 39: -0.06 -1.46 -3.06; Zn 66: -2.10 2.75 -0.34; O 139: 1.98 1.77 -2.50; In 11: -1.80 -3.20 0.03; In 3: 2.77 -0.12 2.50; Zn 50: 2.58 0.02 -2.85", "about_this_form": ["The perfect film here is a lower form of the cell, to which the search for this defect led."], "O": "atom 96", "is": "the most changed O within 4 Å", "neighbours_(and_how_many_O_each_metal_has)": "Zn at 1.90 Å (4 O), Zn at 2.05 Å (4 O), In at 2.14 Å (6 O)", "from_the_defect_Å": 2.98, "in_the_perfect_film": "Zn at 1.93 Å (4 O), In at 2.07 Å (4 O), Zn at 2.14 Å (5 O), In at 2.55 Å (5 O)", "moved_from_there_Å": 0.26, "initial-state_shift_in_r²SCAN_eV": -0.43, "of_which_the_change_from_the_perfect_film_eV": -0.47, "absorption_in_the_perfect_film": {"cross-section_in_Mb_at_every_0.5_eV_from_528_eV": {"r²SCAN, whole hole": "0.00 0.00 0.00 0.00 0.02 0.06 0.16 0.29 0.52 0.83 0.99 0.95 0.82 0.73 0.72 0.73 0.69 0.70 0.80 0.84 0.72 0.59 0.53 0.51 0.47 0.40 0.34 0.30 0.30 0.32 0.34 0.35 0.35 0.34 0.34 0.32 0.32 0.33 0.34 0.35 0.36", "r²SCAN, half a hole": "0.00 0.00 0.00 0.01 0.04 0.10 0.19 0.35 0.61 0.90 1.01 0.93 0.80 0.77 0.85 0.89 0.86 0.92 1.02 1.02 0.91 0.77 0.70 0.65 0.58 0.49 0.41 0.38 0.40 0.42 0.42 0.41 0.40 0.40 0.37 0.36 0.36 0.38 0.37 0.37 0.39", "LAK, whole hole": "0.00 0.00 0.00 0.00 0.02 0.09 0.19 0.32 0.55 0.85 0.98 0.91 0.77 0.70 0.69 0.71 0.66 0.68 0.78 0.80 0.66 0.56 0.51 0.50 0.46 0.39 0.34 0.30 0.30 0.31 0.33 0.34 0.34 0.34 0.33 0.31 0.31 0.32 0.34 0.34 0.36"}, "peaks_in_eV_(and_Mb)": {"r²SCAN, whole hole": "533.1 (0.99), 537.3 (0.84), 543.6 (0.35)", "r²SCAN, half a hole": "533.0 (1.01), 535.4 (0.90), 537.2 (1.04), 542.8 (0.42)", "LAK, whole hole": "533.0 (0.98), 537.3 (0.81), 544.0 (0.34)"}, "edge_eV": {"r²SCAN, whole hole": 531.36, "r²SCAN, half a hole": 531.21, "LAK, whole hole": 531.26}, "mean_energy_eV": {"r²SCAN, whole hole": 538.04, "r²SCAN, half a hole": 538.11, "LAK, whole hole": 537.99}}, "absorption_with_the_defect": {"cross-section_in_Mb_at_every_0.5_eV_from_528_eV": {"r²SCAN, whole hole": "0.00 0.00 0.00 0.00 0.01 0.06 0.15 0.30 0.54 0.81 0.94 0.92 0.86 0.87 0.88 0.73 0.61 0.67 0.78 0.76 0.65 0.56 0.52 0.47 0.44 0.38 0.33 0.31 0.33 0.38 0.39 0.34 0.30 0.27 0.29 0.33 0.36 0.37 0.41 0.41 0.40", "r²SCAN, half a hole": "0.00 0.00 0.00 0.02 0.06 0.12 0.21 0.36 0.57 0.77 0.87 0.85 0.87 1.01 1.07 0.92 0.80 0.87 0.97 0.95 0.84 0.76 0.68 0.62 0.54 0.47 0.42 0.41 0.47 0.49 0.43 0.38 0.33 0.32 0.36 0.38 0.39 0.43 0.42 0.42 0.42", "LAK, whole hole": "0.00 0.00 0.00 0.00 0.02 0.08 0.19 0.35 0.61 0.83 0.90 0.87 0.86 0.87 0.84 0.67 0.58 0.66 0.75 0.71 0.62 0.54 0.50 0.46 0.42 0.37 0.32 0.30 0.32 0.37 0.39 0.35 0.30 0.27 0.29 0.34 0.36 0.37 0.39 0.38 0.39"}, "peaks_in_eV_(and_Mb)": {"r²SCAN, whole hole": "533.1 (0.95), 534.8 (0.89), 537.1 (0.79), 542.8 (0.40)", "r²SCAN, half a hole": "534.9 (1.08), 537.1 (0.98), 542.3 (0.50)", "LAK, whole hole": "533.0 (0.90), 537.0 (0.76), 542.9 (0.39)"}, "edge_eV": {"r²SCAN, whole hole": 531.36, "r²SCAN, half a hole": 531.18, "LAK, whole hole": 531.22}, "mean_energy_eV": {"r²SCAN, whole hole": 538.09, "r²SCAN, half a hole": 538.17, "LAK, whole hole": 538.02}}, "change_from_the_perfect_film_eV": {"edge": {"r²SCAN, whole hole": 0.0, "r²SCAN, half a hole": -0.03, "LAK, whole hole": -0.04}, "mean energy": {"r²SCAN, whole hole": 0.05, "r²SCAN, half a hole": 0.06, "LAK, whole hole": 0.04}}, "run_times": ["r²SCAN ground state, with core levels and field gradients, in VASP, 2 runs (160 to 161 atoms): 559 to 787 s each on 16 vCPUs (AMD EPYC).", "r²SCAN single point with a core hole, and its absorption at that density, in VASP, 2 runs (160 to 161 atoms): 1,226 to 1,673 s each on 16 vCPUs (AMD EPYC, Intel Xeon).", "r²SCAN single point with half a core hole, and its absorption at that density, in VASP, 2 runs (160 to 161 atoms): 2,697 to 4,062 s each on 16 vCPUs (AMD EPYC).", "LAK single point with a core hole, and its absorption at that density, in VASP, 2 runs (160 to 161 atoms): 1,871 to 2,011 s each on 16 vCPUs (Intel Xeon).", "LAK ground state, with core levels and field gradients, in VASP, 2 runs (160 to 161 atoms): 776 to 875 s each on 16 vCPUs (AMD EPYC)."]}